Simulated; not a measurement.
{"formula": "C16H18Br2Sn", "space_group": "P2_1", "property": "relaxed structure and formation energy", "method": {"name": "r²SCAN+rVV10", "program": "dft", "known_error": "On molecular and organic crystals with hydrogen in our tests, none with a Hubbard U, it put 14 formation energies 0.1 eV per atom below their measured enthalpies, and made volumes 5% too small, on average. Its competing phases and elements may have used any of our builds. Put on one zero, their energies agreed within 0.13 meV per atom in nine of ten, but about one magnetic run in fifty ended in another state."}, "notes": ["The values with spin–orbit coupling rest on a further run, with no atom moved. All the others leave it out.", "The hull is built from a list of measured and predicted phases of these elements, in the same method. Most of those were relaxed by a learned potential and then loosely by DFT, which in a few left the potential's cell as it was.", "The formation energy leaves out zero-point energy, which matters with so much hydrogen.", "The cohesive energy is relative to free atoms, and not to free molecules.", "An organic compound can lie far above the hull and still keep, since its bonds change only over high barriers.", "The groups are judged by their atoms' distances, and leave out bonds to metals.", "A label such as C1 counts that element's sites, in the structure's order.", "Our list of phases has no other structure of this formula, so none was compared.", "In a crystal of molecules, the gap in r²SCAN+rVV10 was typically 35 to 45% narrower than by G₀W₀ in our tests."], "structure": {"cell": {"a": 9.305, "b": 9.309, "c": 9.43, "beta": 92.46}, "sites": [["Sn", "2a", 0.2309, -0.001, 0.147], ["C", "2a", 0.1143, 0.372, 0.4188], ["C", "2a", 0.1273, 0.1856, 0.2297], ["C", "2a", 0.1357, 0.1158, 0.4853], ["C", "2a", 0.1836, 0.2285, 0.3796], ["C", "2a", 0.2502, 0.4172, 0.8861], ["C", "2a", 0.3137, 0.5377, 0.9495], ["C", "2a", 0.3334, 0.321, 0.812], ["C", "2a", 0.3467, 0.2447, 0.3783], ["C", "2a", 0.3538, 0.7709, 0.6411], ["C", "2a", 0.4061, 0.3493, 0.2914], ["C", "2a", 0.411, 0.6671, 0.5542], ["C", "2a", 0.4406, 0.1542, 0.4553], ["C", "2a", 0.4461, 0.8622, 0.7184], ["C", "2a", 0.4556, 0.9633, 0.1325], ["C", "2a", 0.4609, 0.5609, 0.9403], ["C", "2a", 0.4804, 0.3438, 0.802], ["H", "2a", -0.0025, 0.3606, 0.4179], ["H", "2a", 0.0118, 0.1629, 0.2257], ["H", "2a", 0.0187, 0.1074, 0.478], ["H", "2a", 0.1396, 0.4577, 0.345], ["H", "2a", 0.1467, 0.2692, 0.1513], ["H", "2a", 0.1359, 0.3976, 0.8942], ["H", "2a", 0.1511, 0.4041, 0.5259], ["H", "2a", 0.1666, 0.1456, 0.5942], ["H", "2a", 0.1794, 0.0092, 0.4651], ["H", "2a", 0.2384, 0.7804, 0.6502], ["H", "2a", 0.2489, 0.6136, 0.0064], ["H", "2a", 0.284, 0.2267, 0.7634], ["H", "2a", 0.3364, 0.4211, 0.2292], ["H", "2a", 0.3408, 0.5948, 0.4935], ["H", "2a", 0.3994, 0.0712, 0.5232], ["H", "2a", 0.4027, 0.9427, 0.7878], ["H", "2a", 0.456, 0.7681, 0.2564], ["H", "2a", 0.4911, 0.1557, 0.0102], ["Br", "2a", 0.1152, 0.9815, 0.9004], ["Br", "2a", 0.1369, 0.7748, 0.2604]], "relaxed_in": "r²SCAN+rVV10", "before_relaxation": {"source": "a measured one from the Crystallography Open Database", "space_group": "P2_1", "cell": {"a": 9.297, "b": 9.376, "c": 9.69, "beta": 93.01}, "sites": [["Sn", "2a", 0.2301, 0, 0.1481], ["C", "2a", 0.1154, 0.3704, 0.4119], ["C", "2a", 0.127, 0.1842, 0.231], ["C", "2a", 0.1359, 0.1183, 0.4801], ["C", "2a", 0.1851, 0.2282, 0.3758], ["C", "2a", 0.2526, 0.4272, 0.8902], ["C", "2a", 0.3199, 0.5395, 0.9547], ["C", "2a", 0.3294, 0.3332, 0.8114], ["C", "2a", 0.3475, 0.243, 0.3756], ["C", "2a", 0.3544, 0.7681, 0.6413], ["C", "2a", 0.4081, 0.344, 0.2912], ["C", "2a", 0.4094, 0.6685, 0.5542], ["C", "2a", 0.4415, 0.1551, 0.4539], ["C", "2a", 0.4448, 0.8562, 0.7185], ["C", "2a", 0.4545, 0.967, 0.1327], ["C", "2a", 0.4675, 0.5611, 0.9446], ["C", "2a", 0.4765, 0.3555, 0.7988], ["H", "2a", 0.0112, 0.3574, 0.4165], ["H", "2a", 0.0226, 0.1645, 0.2342], ["H", "2a", 0.0304, 0.1148, 0.4766], ["H", "2a", 0.1347, 0.4411, 0.3408], ["H", "2a", 0.1386, 0.2654, 0.1672], ["H", "2a", 0.1523, 0.413, 0.8992], ["H", "2a", 0.1558, 0.4037, 0.5017], ["H", "2a", 0.1719, 0.1454, 0.5732], ["H", "2a", 0.1737, 0.0242, 0.4571], ["H", "2a", 0.2532, 0.776, 0.6481], ["H", "2a", 0.2659, 0.604, 0.007], ["H", "2a", 0.2824, 0.2547, 0.7666], ["H", "2a", 0.3464, 0.4066, 0.2386], ["H", "2a", 0.3462, 0.609, 0.4997], ["H", "2a", 0.4037, 0.0855, 0.5134], ["H", "2a", 0.4064, 0.9252, 0.7782], ["H", "2a", 0.4707, 0.7935, 0.2573], ["H", "2a", 0.486, 0.1394, 0.0096], ["Br", "2a", 0.1184, 0.9871, 0.9085], ["Br", "2a", 0.138, 0.7788, 0.255]]}}, "values": {"formation_energy_eV_per_atom": -0.086, "energy_above_hull_meV_per_atom": 138, "cohesive_energy_eV_per_atom": 4.73, "band_gap_eV": 4.07, "gap_is_direct": false, "least_direct_gap_eV": 4.1, "density_g_per_cm3": 1.99, "volume_Å3_per_atom": 11.03, "magnetic_order": "none", "formation_energy_with_spin_orbit_eV_per_atom": -0.086, "band_gap_with_spin_orbit_eV": 4.07, "least_direct_gap_with_spin_orbit_eV": 4.1, "covalent_groups_of_non_metals_per_formula_unit": {"C10H13": 1, "C6H5": 1}, "dimensions_of_bonding": 0, "is_polar": true, "nearest_neighbours_Å": {"C–H": 1.08, "C–C": 1.39, "Sn–C": 2.13, "Sn–Br": 2.52}, "neighbours": {"Sn": "2 C at 2.13 and 2.15 Å (127° apart) and 2 Br at 2.52 and 2.53 Å [SnC₂Br₂, with angles of 101 to 127°]", "C1 and C3": "3 H at 1.09 Å and 1 C at 1.53 to 1.54 Å", "C2": "2 H at 1.09 Å (108° apart), 1 C at 1.54 Å and 1 Sn at 2.15 Å (C–C–Sn 114°)", "C4": "4 C (2 at 1.53 and 2 at 1.54 Å)", "C5, C6, C7, C9, C10, C11, C12, C13, C15 and C16": "1 H at 1.08 to 1.09 Å and 2 C at 1.39 to 1.40 Å (C–C–C 119 to 121°)", "C8": "3 C (2 at 1.40 and 1 at 1.53 Å)", "C14": "2 C at 1.39 and 1.40 Å (120° apart) and 1 Sn at 2.13 Å", "H1, H2, H3, H4, H5, H6, H7, H8, H9, H10, H11, H12, H13, H14, H15, H16, H17 and H18": "1 C at 1.08 to 1.09 Å", "Br1 and Br2": "1 Sn at 2.52 to 2.53 Å"}, "lowest_mixture_of_other_formulas": [{"formula": "CH4", "space_group": "I-43m", "share_of_atoms": 0.608, "formation_energy_eV_per_atom": -0.258, "structure_is_from": "the Materials Project"}, {"formula": "C", "share_of_atoms": 0.311}, {"formula": "SnBr2", "space_group": "Pnma", "share_of_atoms": 0.081, "formation_energy_eV_per_atom": -0.832, "structure_is_from": "the Materials Project"}], "energy_above_that_mixture_meV_per_atom": 138}, "measured": ["Measured at 120 K: a = 9.297 Å, b = 9.376 Å, c = 9.690 Å and β = 93.01° (Bomfim et al., Acta Crystallographica C, 2003; COD 2013566). The relaxed volume is 3.2% smaller. In the measured cell, the relaxed fractional coordinates put every atom but H within 0.11 Å of its measured place, and every H within 0.26 Å. A measured place of H is often rough, above all where it was found with X-rays, which hardly see H and put it too near the atom that it is bonded to."], "notes_on_the_results": {"notes": ["DFT reaches this structure both by itself and after a learned potential has taken the relaxation's first steps. No distortion of lower symmetry was looked for, except any that an order of spins or orbitals brings, so the crystal may be unstable against one.", "The strongest bonds, judged by their lengths, form separate SnC₁₆H₁₈Br₂ groups, and the shortest contact between those is H–H at 2.04 Å. Between atoms other than H it is C–C at 3.40 Å.", "The formation energy is relative to grey Sn, graphite, H₂ molecules and solid Br₂.", "No moments survive from a start with parallel spins.", "The band gap is indirect, from the zone-boundary point k = (0.5, 0, −0.5) to Γ. The least direct gap lies at Γ. Here k is in the reciprocal axes of the conventional cell."]}, "run_times": {"relaxation_and_ground_state": ["The learned potential PET-MAD, first guess at the structure, which DFT may not use (74 atoms): 41 s on 4 vCPUs (AMD EPYC).", "r²SCAN+rVV10 single point, 3 runs (74 atoms): from 8 s (12 k-points) to 22 s (16 k-points, spin-polarised) on 16 vCPUs (AMD EPYC), summing to 49 s.", "r²SCAN+rVV10 relaxation, 3 runs (74 atoms): from 32 s (8 k-points, 11 steps) to 43 s (54 k-points, 2 steps) on 16 vCPUs, summing to 1.8 min.", "r²SCAN+rVV10 single point with band energies, 2 runs (74 atoms, 16 k-points): 21 s (bands at 16 k-points) and 54 s (bands at 63 k-points) on 16 vCPUs (AMD EPYC).", "r²SCAN+rVV10+SOC single point with band energies (74 atoms, 12 k-points, bands at 12 k-points): 79 s on 16 vCPUs (Intel Xeon).", "Together these used 86 vCPU-minutes."]}}